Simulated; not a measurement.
{"formula": "Ni4RuAl5", "space_group": "P4/mmm", "property": "orbital make-up of the electronic states", "method": {"name": "r²SCAN, with Löwdin's projections of the states", "program": "our DFT code", "known_error": "In our tests on 61 crystals, our DFT code and VASP agreed within 0.05 eV on a centre and 1 point on a share nine times in ten, but another choice of orbitals often changes a share by 10 to 60% of itself, and typically moves a centre by 0.1 eV, or by 0.3 for an early metal's d and 0.7 for a metal's p."}, "notes": ["Our DFT code projects the states on free atoms' orbitals, made orthogonal by Löwdin's method, and our own script averages over energy, so counts and shares are approximate.", "A shell's centre is the mean energy of the middle 80% of its filled states, over all its element's atoms, and its marks are the means around their 10% and 90% points. Its count includes its share of the bonds, so a formally empty shell has one too.", "Energies are from the Fermi level, and states are counted down to −12 eV, or −17 for Al 3p. A shell may have gaps between its marks, so its centre is a mean and needn't be a level. Weight in a distant band can pull a mark far out, and the centre too.", "Densities of states are of both spins, and are converged to about 5%, except beside narrow peaks and in dips. Those at the Fermi level are averaged over about 0.1 eV, so beside a steep edge they take in its tail.", "The rest of the states lies in shells that aren't named, such as most elements' outer s, or in no orbital, as between the atoms. Most metals' empty p shells aren't projected on, so their neighbours' counts and shares take in part of that weight."], "structure": {"cell": {"a": 2.921, "c": 14.179}, "sites": [["Ni", "2g", 0, 0, 0.2047], ["Ni", "2g", 0, 0, 0.4003], ["Ru", "1a", 0, 0, 0], ["Al", "1d", 0.5, 0.5, 0.5], ["Al", "2h", 0.5, 0.5, 0.1028], ["Al", "2h", 0.5, 0.5, 0.3027]], "relaxed_in": "r²SCAN", "starting_structure": "a calculated one from the Alexandria database"}, "values": {"filled_shells": {"Ni 3d": {"electrons_per_atom": 9.0, "centre_eV": -2.33, "lower_mark_eV": -4.0, "upper_mark_eV": -1.1}, "Ru 4d": {"electrons_per_atom": 7.7, "centre_eV": -2.45, "lower_mark_eV": -5.3, "upper_mark_eV": -0.7}, "Al 3p": {"electrons_per_atom": 2.3, "centre_eV": -4.41, "lower_mark_eV": -8.2, "upper_mark_eV": -1.3}}, "states_at_the_fermi_level_per_eV_per_atom": 0.45, "mean_states_per_eV_per_atom_in_ranges_from_the_fermi_level": {"−1.5 to 0 eV": 0.61, "−0.3 to 0 eV": 0.56, "0 to 0.3 eV": 0.35, "0 to 1.5 eV": 0.26}, "shares_at_the_fermi_level_percent": {"Ni 3d": 49, "Al 3p": 25, "Ru 4d": 15, "the rest": 11}, "states_at_the_fermi_level_per_eV_per_atom_of_its_element": {"Ni 3d": 0.55, "Ru 4d": 0.66, "Al 3p": 0.23}}, "ground_state": {"method": "r²SCAN", "program": "our DFT code", "energy_above_hull_meV_per_atom": 27, "magnetic_order": "none"}, "notes_on_the_results": {"notes": ["Within 1.5 eV of the Fermi level the density of states, per eV and atom and averaged over about 0.1 eV, is highest (0.94) at the lower end of that range. Within 1.5 eV of the Fermi level it is lowest (0.15) at +1.40 eV."]}, "run_times": {"this_property": ["Our DFT code, r²SCAN single point with density of states (10 atoms, 432 k-points, 2,420-point k-mesh for the density of states): 15 s on 16 vCPUs (AMD EPYC)."]}}